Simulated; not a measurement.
{"formula": "Ti6Nb3Pd", "space_group": "P2_1/m", "property": "relaxed structure and formation energy", "method": {"name": "r²SCAN", "program": "dft", "known_error": "On alloys and other crystals with few anions or none in our tests, it missed measured formation enthalpies by 0.05 eV per atom and volumes by 1.5% on average. Its competing phases and elements may have used any of our builds. Put on one zero, their energies agreed within 0.13 meV per atom in nine of ten, but about one magnetic run in fifty ended in another state."}, "notes": ["A learned potential took the relaxation's first steps, and DFT finished it. No distortion of lower symmetry was looked for, except any that an order of spins or orbitals brings, so the crystal may be unstable against one.", "The hull is built from a list of measured and predicted phases of these elements, in the same method. Most of those were relaxed by a learned potential and then loosely by DFT, which in a few left the potential's cell as it was.", "In our tests the cohesive energies of 22 transition metals missed by 0.4 eV per atom on average, and a compound carries its elements' errors in proportion.", "The states at the Fermi level are averaged over about 0.1 eV.", "A label such as Ti1 counts that element's sites, in the structure's order.", "The formation energy is relative to ω-Ti (lower in r²SCAN than its usual form), bcc Nb and fcc Pd (ferromagnetic in r²SCAN, unlike the real metal; the moments lower that metal by about 10 meV per Pd atom).", "Our list of phases has no other structure of this formula, so none was compared.", "r²SCAN can give a metal moments that are too large, or that the real one lacks, and can choose the wrong order."], "structure": {"cell": {"a": 7.99, "b": 4.537, "c": 9.799, "beta": 106.16}, "sites": [["Ti", "2e", 0.0477, 0.25, 0.4057], ["Ti", "2e", 0.25, 0.25, 0.9951], ["Ti", "2e", 0.3487, 0.25, 0.3073], ["Ti", "2e", 0.4422, 0.25, 0.616], ["Ti", "2e", 0.6542, 0.25, 0.1985], ["Ti", "2e", 0.8463, 0.25, 0.8089], ["Nb", "2e", 0.1446, 0.25, 0.7032], ["Nb", "2e", 0.735, 0.25, 0.5015], ["Nb", "2e", 0.9613, 0.25, 0.1047], ["Pd", "2e", 0.5493, 0.25, 0.905]], "relaxed_in": "r²SCAN", "before_relaxation": {"source": "a calculated one from the Alexandria database", "space_group": "P2_1/m", "cell": {"a": 7.944, "b": 4.569, "c": 9.776, "beta": 106.14}, "sites": [["Ti", "2e", 0.0459, 0.25, 0.4057], ["Ti", "2e", 0.2488, 0.25, 0.9947], ["Ti", "2e", 0.3438, 0.25, 0.3098], ["Ti", "2e", 0.4443, 0.25, 0.6162], ["Ti", "2e", 0.6535, 0.25, 0.2003], ["Ti", "2e", 0.8498, 0.25, 0.8083], ["Nb", "2e", 0.1461, 0.25, 0.7029], ["Nb", "2e", 0.7334, 0.25, 0.5016], ["Nb", "2e", 0.963, 0.25, 0.1056], ["Pd", "2e", 0.5518, 0.25, 0.9043]]}}, "values": {"formation_energy_eV_per_atom": -0.084, "energy_above_hull_meV_per_atom": 53, "cohesive_energy_eV_per_atom": 5.23, "band_gap_eV": 0.0, "states_at_fermi_level_per_eV_per_atom": 1.0, "unenhanced_sommerfeld_coefficient_mJ_per_K2_per_mol_of_atoms": 2.35, "density_g_per_cm3": 6.54, "volume_Å3_per_atom": 17.06, "magnetic_order": "antiferromagnetic", "kind_of_order_is_decided_in_this_method": true, "net_moment_μB_per_formula_unit": 0.0, "dimensions_of_bonding": 3, "is_polar": false, "nearest_neighbours_Å": {"Ti–Pd": 2.72, "Ti–Nb": 2.74, "Ti–Ti": 2.79}, "neighbours": {"Ti1": "7 Nb at 2.78 to 2.90 Å and 7 Ti at 2.83 to 3.36 Å", "Ti2 and Ti5": "4 Nb at 2.75 to 2.86 Å, 3 Pd at 2.76 to 2.81 Å and 7 Ti at 2.92 to 3.29 Å", "Ti3": "8 Ti at 2.79 to 2.94 Å and 4 Nb (2 at 3.13, 1 at 3.14 and 1 at 3.18 Å)", "Ti4": "1 Pd at 2.72 Å, 4 Nb (1 at 2.74, 2 at 2.75 and 1 at 2.86 Å) and 7 Ti at 2.79 to 3.26 Å", "Ti6": "5 Nb at 2.74 to 2.89 Å, 1 Pd at 2.79 Å and 8 Ti (2 at 2.81 and 6 at 3.20 to 3.36 Å)", "Nb1": "8 Ti at 2.74 to 2.85 Å, 5 Nb (2 at 3.21, 1 at 3.32 and 2 at 3.34 Å) and 1 Pd at 3.29 Å", "Nb2": "11 Ti at 2.75 to 3.14 Å and 3 Nb (1 at 3.32 and 2 at 3.34 Å)", "Nb3": "9 Ti at 2.74 to 3.18 Å, 4 Nb (2 at 3.21 and 2 at 3.23 Å) and 1 Pd at 3.33 Å", "Pd": "8 Ti at 2.72 to 2.81 Å, 2 Pd at 3.17 Å and 2 Nb at 3.29 and 3.33 Å"}, "lowest_mixture_of_other_formulas": [{"formula": "Ti3Pd", "space_group": "Pm-3n", "share_of_atoms": 0.4, "formation_energy_eV_per_atom": -0.342, "structure_is_from": "the Materials Project"}, {"formula": "Nb", "share_of_atoms": 0.3}, {"formula": "Ti", "share_of_atoms": 0.3}], "energy_above_that_mixture_meV_per_atom": 53}, "run_times": {"relaxation_and_ground_state": ["The learned potential PET-MAD, first guess at the structure, which DFT may not use (20 atoms): 18 s on 4 vCPUs (AMD EPYC).", "r²SCAN single point, 2 runs (20 atoms, 32 k-points, spin-polarised): 54 to 83 s each on 4 vCPUs (Intel Xeon).", "r²SCAN single point, 52 runs: from 14 s (20 atoms, 140 k-points, spin-polarised, light settings) to 4.2 min (40 atoms, 144 k-points, spin-polarised) on 16 vCPUs, summing to 87 min.", "r²SCAN relaxation, 5 runs (spin-polarised): from 87 s (20 atoms, 120 k-points, 5 steps) to 5.6 min (40 atoms, 60 k-points, 7 steps) on 16 vCPUs, summing to 14 min.", "r²SCAN single point, 3 runs (20 atoms, 140 k-points, spin-polarised, light settings): 1.8 to 6.5 min each on 16 vCPUs (Intel Xeon), summing to 11 min.", "r²SCAN single point with band energies (40 atoms, 144 k-points, bands at 117 k-points, spin-polarised): 5.0 min on 16 vCPUs (Intel Xeon).", "Together these used 31 vCPU-hours."]}}